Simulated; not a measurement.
{"formula": "MnRh3S4", "space_group": "P-43m", "property": "magnetocrystalline anisotropy and orbital moments", "method": {"name": "r²SCAN with spin–orbit coupling, in the projected form, by second variation, summed by tetrahedra", "program": "dft", "known_error": "On 20 ferromagnetic metals in our tests, given their measured structures and orders, it had the measured easy direction for 16 and the anisotropy constant within a factor of two for 10, but another order can reverse its sign. r²SCAN has no unique form for spins that can tilt. On 60 random magnets with small cells, in the DFT code but with smearing, older PAW data and coarser k-meshes, the spin–orbit part in its multicollinear form, which we trust less, differed from the projected form's by a median of 21%, and had the other sign for 6. In the projected form, second variation came within 10% of self-consistent runs for 56 of the 58 of those that had both."}, "notes": ["The anisotropy is for 0 K, and includes the dipolar energy. We haven't tested the orbital moments against measurements.", "The remaining notes are on the crystal's structure and ground state.", "Without a U, r²SCAN can turn an insulating sulfide or selenide with moments into a metal, as r²SCAN did GaV₄S₈ in our tests, though most such metals had no gap in HSE06 either.", "r²SCAN can give a metal moments that are too large, or that the real one lacks, and can choose the wrong order."], "caution": "The crystal's structure or ground state is in some doubt; see the notes after the results.", "structure": {"cell": {"a": 5.385}, "sites": [["Mn", "1a", 0, 0, 0], ["Rh", "3d", 0.5, 0, 0], ["S", "4e", 0.2362, 0.2362, 0.2362]], "relaxed_in": "r²SCAN", "starting_structure": "a calculated one from the Alexandria database"}, "values": {"anisotropy_constant_MJ_per_m3": -0.83, "anisotropy_energy_meV_per_magnetic_atom": -0.8, "easy_plane_at_right_angles_to": "a", "direction_is_clear_of_the_k_point_error": true, "orbital_moments_μB": {"spins along a": {"Mn": 0.001, "Rh": 0.018, "S": 0.002}, "spins along b": {"Mn": 0.003, "Rh": 0.023, "S": 0.002}}}, "ground_state": {"method": "r²SCAN", "program": "dft", "energy_above_hull_meV_per_atom": 284, "magnetic_order": "antiferromagnetic", "kind_of_order_is_decided_in_this_method": false}, "notes_on_the_results": {"notes": ["In the calculated order, spins are opposed in 2/3 of the Mn–Mn pairs at 5.39 Å and in 2/3 at 7.62 Å. The real crystal's pattern can be another.", "Spin–orbit coupling is added to the collinear state by second variation. In r²SCAN the spin moments within atomic spheres are Mn ±1.58; Rh ±0.24 and 0.00; S ±0.06 μB.", "The spins lie in the plane at right angles to a. Along a they cost 0.80 meV per magnetic atom more, so K = −0.83 MJ/m³, to within about 0.08 from the k-points and how they are summed. The order has less symmetry than the crystal, and this is for the domain whose spins are reversed by the shortest step along b and kept by that along a.", "In meV per magnetic atom, the energy along b less that along a is made of −0.64 from spin–orbit coupling in second variation with smearing, −0.16 from removing the smearing and −0.01 from the dipolar fields between the atoms (without a sample's shape). Half the change in each element's spin–orbit energy is Mn +0.01, Rh −0.75, S +0.11. That splits what two elements cause together equally between them, and would add up to the first part if second order were exact.", "Orbital moments are means over a site's atoms, projected on orthogonalised (Löwdin) atomic orbitals, in second variation, and positive where parallel to the atom's spin.", "The dipolar part is summed over the spin density of the run without spin–orbit coupling. It leaves out each atom's field on itself, taking an atom to be all the points that lie nearest to it. With touching spheres as the atoms, it would be +0.00 meV per magnetic atom, in place of −0.01.", "In its projected form, r²SCAN sees the spin density only along the direction that is being tested, so a tilt of the spins away from that direction has no exchange field.", "The finest k-mesh has 4,725 points. The directions' energies are summed on it by tetrahedra, which have no smearing but converge more slowly with the k-mesh. The density, the spin and orbital moments and the elements' shares have a Gaussian smearing of 0.1 eV. The PAW data and the cutoff, of 528 eV, are the defaults of the DFT code.", "The remaining notes are on the crystal's structure and ground state.", "The magnetic order is undecided, since the lowest states are too close to rank with confidence.", "In its magnetic order, a distortion strains the crystal by up to 0.5%, which is averaged out in the structure that is given."]}, "run_times": {"this_property": ["r²SCAN single point (16 atoms, 175 k-points, spin-polarised): 1.8 min on 4 vCPUs (Intel Xeon).", "NumPy and SciPy, dipolar sum over the spin density: 30 s on 4 vCPUs (Intel Xeon).", "r²SCAN single point with force-theorem magnetic anisotropy, continued from the converged state, 2 runs (16 atoms, 175 k-points, spin-polarised): 18 min (1,400-point k-mesh for the non-self-consistent bands) and 37 min (4,725-point k-mesh for the non-self-consistent bands) on 4 vCPUs (Intel Xeon).", "Together these used 3.8 vCPU-hours."]}}